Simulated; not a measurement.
{"series": "A free film of a compound in the phase polar orthorhombic (Pca2₁) with (100) faces, 6 layers of cations thick, in a 1×2 cell, at its crystal's own lattice, bare, doped with 1 × (1 Al for the host's cation and 1 F for O) in the cell", "what_changes": "the compound", "about": "These values are gathered from the members' own records, and the series may have further members that aren't given here. A pair of members is compared in the methods that have both. The methods disagree on it if two put it in opposite orders, each by more than any stated margin, and it's otherwise too close to tell if one is within that margin. Signs are counted likewise. A percentage is null where the mean size is within the margin. Agreement between methods doesn't show that they're right.", "quantities": [{"quantity": "the segregation energy from the middle to the top layer, in eV for each atom of the first-named dopant", "methods_and_checks": ["Single points, in VASP unless another code is named, on r²SCAN+rVV10 structures that the learned potential PET-MAD searched, at 0 K with static nuclei. One-shot HSE06 is HSE06's energy and levels on r²SCAN+rVV10's orbitals, without self-consistency. Each member is in the lowest form that was found to keep its phase and its dopants' depth, and their sites in those needn't be alike. r²SCAN+rVV10's segregation energies, against 4 estimated from annealed surfaces (Y in ZrO2 and Al2O3, Ca in MgO and Mg in Al2O3): 143% off on average (our mark is 50%), and 3 are too large in size; 4 of 4 have the right sign. This missed our marks. Their trends across dopants, and the solution energies, are unchecked. A search with twice the effort, from another seed, found a lower form, by over 0.05 eV a cell, in 3 of 35 of the dopants' depths that keep their phase. The largest gain was 1.05 eV a cell, or 70% of their mean solution energy."], "members": [{"member": "HfO2", "note": "Its record lists doubts. With the dopants in the middle, the bonds of a face's layer change by 0.41 Å, though the film passes our mark, so the values that count from it include that rearrangement.", "r²SCAN+rVV10": -1.513, "r²SCAN": -1.419, "PBEsol": -1.407, "LDA": -1.402, "one-shot HSE06": -1.434}, {"member": "ZrO2", "note": "Its record lists doubts.", "r²SCAN+rVV10": -1.413, "r²SCAN": -1.366, "PBEsol": -1.408, "LDA": -1.502, "one-shot HSE06": -1.531}], "agreement": {"margin": 0.03, "all methods": {"on_each_member's_sign": {"agree": 2, "disagree": 0}, "on_each_pair's_order": {"agree": 0, "disagree": 1}}, "r²SCAN against r²SCAN+rVV10": {"on_each_member's_sign": {"agree": 2, "disagree": 0}, "on_each_pair's_order": {"agree": 1, "disagree": 0}, "mean_difference": 0.0705, "mean_absolute_difference_as_percent_of_the_mean_size": 4.8, "mean_absolute_difference_in_changes_between_members_as_percent_of_their_mean_size": 47.0}, "PBEsol against r²SCAN+rVV10": {"on_each_member's_sign": {"agree": 2, "disagree": 0}, "on_each_pair's_order": {"agree": 0, "disagree": 0, "too_close_to_tell": 1}, "mean_difference": 0.0555, "mean_absolute_difference_as_percent_of_the_mean_size": 3.8, "mean_absolute_difference_in_changes_between_members_as_percent_of_their_mean_size": 101.0}, "LDA against r²SCAN+rVV10": {"on_each_member's_sign": {"agree": 2, "disagree": 0}, "on_each_pair's_order": {"agree": 0, "disagree": 1}, "mean_difference": 0.011, "mean_absolute_difference_as_percent_of_the_mean_size": 6.8, "mean_absolute_difference_in_changes_between_members_as_percent_of_their_mean_size": 200.0}, "one-shot HSE06 against r²SCAN+rVV10": {"on_each_member's_sign": {"agree": 2, "disagree": 0}, "on_each_pair's_order": {"agree": 0, "disagree": 1}, "mean_difference": -0.0195, "mean_absolute_difference_as_percent_of_the_mean_size": 6.7, "mean_absolute_difference_in_changes_between_members_as_percent_of_their_mean_size": 197.0}}}, {"quantity": "the segregation energy from the middle to the second layer, in eV for each atom of the first-named dopant", "methods_and_checks": ["Single points, in VASP unless another code is named, on r²SCAN+rVV10 structures that the learned potential PET-MAD searched, at 0 K with static nuclei. One-shot HSE06 is HSE06's energy and levels on r²SCAN+rVV10's orbitals, without self-consistency. Each member is in the lowest form that was found to keep its phase and its dopants' depth, and their sites in those needn't be alike. r²SCAN+rVV10's segregation energies, against 4 estimated from annealed surfaces (Y in ZrO2 and Al2O3, Ca in MgO and Mg in Al2O3): 143% off on average (our mark is 50%), and 3 are too large in size; 4 of 4 have the right sign. This missed our marks. Their trends across dopants, and the solution energies, are unchecked. A search with twice the effort, from another seed, found a lower form, by over 0.05 eV a cell, in 3 of 35 of the dopants' depths that keep their phase. The largest gain was 1.05 eV a cell, or 70% of their mean solution energy."], "members": [{"member": "HfO2", "note": "Its record lists doubts. With the dopants in the middle, the bonds of a face's layer change by 0.41 Å, though the film passes our mark, so the values that count from it include that rearrangement.", "r²SCAN+rVV10": -0.523, "r²SCAN": -0.472, "PBEsol": -0.569, "LDA": -0.597, "one-shot HSE06": -0.486}, {"member": "ZrO2", "note": "Its record lists doubts.", "r²SCAN+rVV10": -0.553, "r²SCAN": -0.512, "PBEsol": -0.657, "LDA": -0.826, "one-shot HSE06": -0.639}], "agreement": {"margin": 0.03, "all methods": {"on_each_member's_sign": {"agree": 2, "disagree": 0}, "on_each_pair's_order": {"agree": 0, "disagree": 0, "too_close_to_tell": 1}}, "r²SCAN against r²SCAN+rVV10": {"on_each_member's_sign": {"agree": 2, "disagree": 0}, "on_each_pair's_order": {"agree": 0, "disagree": 0, "too_close_to_tell": 1}, "mean_difference": 0.046, "mean_absolute_difference_as_percent_of_the_mean_size": 8.6, "mean_absolute_difference_in_changes_between_members_as_percent_of_their_mean_size": 33.3}, "PBEsol against r²SCAN+rVV10": {"on_each_member's_sign": {"agree": 2, "disagree": 0}, "on_each_pair's_order": {"agree": 0, "disagree": 0, "too_close_to_tell": 1}, "mean_difference": -0.075, "mean_absolute_difference_as_percent_of_the_mean_size": 13.9, "mean_absolute_difference_in_changes_between_members_as_percent_of_their_mean_size": 193.3}, "LDA against r²SCAN+rVV10": {"on_each_member's_sign": {"agree": 2, "disagree": 0}, "on_each_pair's_order": {"agree": 0, "disagree": 0, "too_close_to_tell": 1}, "mean_difference": -0.173, "mean_absolute_difference_as_percent_of_the_mean_size": 32.2, "mean_absolute_difference_in_changes_between_members_as_percent_of_their_mean_size": 663.3}, "one-shot HSE06 against r²SCAN+rVV10": {"on_each_member's_sign": {"agree": 2, "disagree": 0}, "on_each_pair's_order": {"agree": 0, "disagree": 0, "too_close_to_tell": 1}, "mean_difference": -0.0245, "mean_absolute_difference_as_percent_of_the_mean_size": 11.4, "mean_absolute_difference_in_changes_between_members_as_percent_of_their_mean_size": 410.0}}}, {"quantity": "the segregation energy from the second to the top layer, in eV for each atom of the first-named dopant", "methods_and_checks": ["Single points, in VASP unless another code is named, on r²SCAN+rVV10 structures that the learned potential PET-MAD searched, at 0 K with static nuclei. One-shot HSE06 is HSE06's energy and levels on r²SCAN+rVV10's orbitals, without self-consistency. Each member is in the lowest form that was found to keep its phase and its dopants' depth, and their sites in those needn't be alike. r²SCAN+rVV10's segregation energies, against 4 estimated from annealed surfaces (Y in ZrO2 and Al2O3, Ca in MgO and Mg in Al2O3): 143% off on average (our mark is 50%), and 3 are too large in size; 4 of 4 have the right sign. This missed our marks. Their trends across dopants, and the solution energies, are unchecked. A search with twice the effort, from another seed, found a lower form, by over 0.05 eV a cell, in 3 of 35 of the dopants' depths that keep their phase. The largest gain was 1.05 eV a cell, or 70% of their mean solution energy."], "members": [{"member": "HfO2", "note": "Its record lists doubts. With the dopants in the middle, the bonds of a face's layer change by 0.41 Å, though the film passes our mark, so the values that count from it include that rearrangement.", "r²SCAN+rVV10": -0.99, "r²SCAN": -0.947, "PBEsol": -0.838, "LDA": -0.805, "one-shot HSE06": -0.948}, {"member": "ZrO2", "note": "Its record lists doubts.", "r²SCAN+rVV10": -0.86, "r²SCAN": -0.854, "PBEsol": -0.751, "LDA": -0.676, "one-shot HSE06": -0.893}], "agreement": {"margin": 0.03, "all methods": {"on_each_member's_sign": {"agree": 2, "disagree": 0}, "on_each_pair's_order": {"agree": 1, "disagree": 0}}, "r²SCAN against r²SCAN+rVV10": {"on_each_member's_sign": {"agree": 2, "disagree": 0}, "on_each_pair's_order": {"agree": 1, "disagree": 0}, "mean_difference": 0.0245, "mean_absolute_difference_as_percent_of_the_mean_size": 2.6, "mean_absolute_difference_in_changes_between_members_as_percent_of_their_mean_size": 28.5}, "PBEsol against r²SCAN+rVV10": {"on_each_member's_sign": {"agree": 2, "disagree": 0}, "on_each_pair's_order": {"agree": 1, "disagree": 0}, "mean_difference": 0.131, "mean_absolute_difference_as_percent_of_the_mean_size": 14.1, "mean_absolute_difference_in_changes_between_members_as_percent_of_their_mean_size": 33.1}, "LDA against r²SCAN+rVV10": {"on_each_member's_sign": {"agree": 2, "disagree": 0}, "on_each_pair's_order": {"agree": 1, "disagree": 0}, "mean_difference": 0.184, "mean_absolute_difference_as_percent_of_the_mean_size": 19.9, "mean_absolute_difference_in_changes_between_members_as_percent_of_their_mean_size": 0.8}, "one-shot HSE06 against r²SCAN+rVV10": {"on_each_member's_sign": {"agree": 2, "disagree": 0}, "on_each_pair's_order": {"agree": 1, "disagree": 0}, "mean_difference": 0.0045, "mean_absolute_difference_as_percent_of_the_mean_size": 4.1, "mean_absolute_difference_in_changes_between_members_as_percent_of_their_mean_size": 57.7}}}, {"quantity": "the solution energy in the middle, against the dopants' and the host's own compounds and free HF and H2O at 0 K, in eV for each atom of the first-named dopant", "methods_and_checks": ["Single points, in VASP unless another code is named, on r²SCAN+rVV10 structures that the learned potential PET-MAD searched, at 0 K with static nuclei. One-shot HSE06 is HSE06's energy and levels on r²SCAN+rVV10's orbitals, without self-consistency. Each member is in the lowest form that was found to keep its phase and its dopants' depth, and their sites in those needn't be alike. r²SCAN+rVV10's segregation energies, against 4 estimated from annealed surfaces (Y in ZrO2 and Al2O3, Ca in MgO and Mg in Al2O3): 143% off on average (our mark is 50%), and 3 are too large in size; 4 of 4 have the right sign. This missed our marks. Their trends across dopants, and the solution energies, are unchecked. A search with twice the effort, from another seed, found a lower form, by over 0.05 eV a cell, in 3 of 35 of the dopants' depths that keep their phase. The largest gain was 1.05 eV a cell, or 70% of their mean solution energy."], "members": [{"member": "HfO2", "note": "Its record lists doubts. With the dopants in the middle, the bonds of a face's layer change by 0.41 Å, though the film passes our mark, so the values that count from it include that rearrangement.", "r²SCAN+rVV10": -0.126, "r²SCAN": -0.217, "PBEsol": -0.087, "LDA": -0.158, "one-shot HSE06": -0.18}, {"member": "ZrO2", "note": "Its record lists doubts.", "r²SCAN+rVV10": -0.111, "r²SCAN": -0.164, "PBEsol": -0.011, "LDA": 0.021, "one-shot HSE06": -0.018}], "agreement": {"margin": 0.03, "all methods": {"on_each_member's_sign": {"agree": 1, "disagree": 0, "too_close_to_tell": 1}, "on_each_pair's_order": {"agree": 0, "disagree": 0, "too_close_to_tell": 1}}, "r²SCAN against r²SCAN+rVV10": {"on_each_member's_sign": {"agree": 2, "disagree": 0}, "on_each_pair's_order": {"agree": 0, "disagree": 0, "too_close_to_tell": 1}, "mean_difference": -0.072, "mean_absolute_difference_as_percent_of_the_mean_size": 60.8, "mean_absolute_difference_in_changes_between_members_as_percent_of_their_mean_size": null}, "PBEsol against r²SCAN+rVV10": {"on_each_member's_sign": {"agree": 1, "disagree": 0, "too_close_to_tell": 1}, "on_each_pair's_order": {"agree": 0, "disagree": 0, "too_close_to_tell": 1}, "mean_difference": 0.0695, "mean_absolute_difference_as_percent_of_the_mean_size": 58.6, "mean_absolute_difference_in_changes_between_members_as_percent_of_their_mean_size": null}, "LDA against r²SCAN+rVV10": {"on_each_member's_sign": {"agree": 1, "disagree": 0, "too_close_to_tell": 1}, "on_each_pair's_order": {"agree": 0, "disagree": 0, "too_close_to_tell": 1}, "mean_difference": 0.05, "mean_absolute_difference_as_percent_of_the_mean_size": 69.2, "mean_absolute_difference_in_changes_between_members_as_percent_of_their_mean_size": null}, "one-shot HSE06 against r²SCAN+rVV10": {"on_each_member's_sign": {"agree": 1, "disagree": 0, "too_close_to_tell": 1}, "on_each_pair's_order": {"agree": 0, "disagree": 0, "too_close_to_tell": 1}, "mean_difference": 0.0195, "mean_absolute_difference_as_percent_of_the_mean_size": 62.0, "mean_absolute_difference_in_changes_between_members_as_percent_of_their_mean_size": null}}}, {"quantity": "the solution energy in the top layer, against the dopants' and the host's own compounds and free HF and H2O at 0 K, in eV for each atom of the first-named dopant", "methods_and_checks": ["Single points, in VASP unless another code is named, on r²SCAN+rVV10 structures that the learned potential PET-MAD searched, at 0 K with static nuclei. One-shot HSE06 is HSE06's energy and levels on r²SCAN+rVV10's orbitals, without self-consistency. Each member is in the lowest form that was found to keep its phase and its dopants' depth, and their sites in those needn't be alike. r²SCAN+rVV10's segregation energies, against 4 estimated from annealed surfaces (Y in ZrO2 and Al2O3, Ca in MgO and Mg in Al2O3): 143% off on average (our mark is 50%), and 3 are too large in size; 4 of 4 have the right sign. This missed our marks. Their trends across dopants, and the solution energies, are unchecked. A search with twice the effort, from another seed, found a lower form, by over 0.05 eV a cell, in 3 of 35 of the dopants' depths that keep their phase. The largest gain was 1.05 eV a cell, or 70% of their mean solution energy."], "members": [{"member": "HfO2", "note": "Its record lists doubts. With the dopants in the middle, the bonds of a face's layer change by 0.41 Å, though the film passes our mark, so the values that count from it include that rearrangement.", "r²SCAN+rVV10": -1.64, "r²SCAN": -1.636, "PBEsol": -1.494, "LDA": -1.56, "one-shot HSE06": -1.615}, {"member": "ZrO2", "note": "Its record lists doubts.", "r²SCAN+rVV10": -1.524, "r²SCAN": -1.53, "PBEsol": -1.42, "LDA": -1.481, "one-shot HSE06": -1.549}], "agreement": {"margin": 0.03, "all methods": {"on_each_member's_sign": {"agree": 2, "disagree": 0}, "on_each_pair's_order": {"agree": 1, "disagree": 0}}, "r²SCAN against r²SCAN+rVV10": {"on_each_member's_sign": {"agree": 2, "disagree": 0}, "on_each_pair's_order": {"agree": 1, "disagree": 0}, "mean_difference": -0.001, "mean_absolute_difference_as_percent_of_the_mean_size": 0.3, "mean_absolute_difference_in_changes_between_members_as_percent_of_their_mean_size": 8.6}, "PBEsol against r²SCAN+rVV10": {"on_each_member's_sign": {"agree": 2, "disagree": 0}, "on_each_pair's_order": {"agree": 1, "disagree": 0}, "mean_difference": 0.125, "mean_absolute_difference_as_percent_of_the_mean_size": 7.9, "mean_absolute_difference_in_changes_between_members_as_percent_of_their_mean_size": 36.2}, "LDA against r²SCAN+rVV10": {"on_each_member's_sign": {"agree": 2, "disagree": 0}, "on_each_pair's_order": {"agree": 1, "disagree": 0}, "mean_difference": 0.0615, "mean_absolute_difference_as_percent_of_the_mean_size": 3.9, "mean_absolute_difference_in_changes_between_members_as_percent_of_their_mean_size": 31.9}, "one-shot HSE06 against r²SCAN+rVV10": {"on_each_member's_sign": {"agree": 2, "disagree": 0}, "on_each_pair's_order": {"agree": 1, "disagree": 0}, "mean_difference": 0.0, "mean_absolute_difference_as_percent_of_the_mean_size": 1.6, "mean_absolute_difference_in_changes_between_members_as_percent_of_their_mean_size": 43.1}}}, {"quantity": "the change in the top's vacuum level over the bottom's, with the dopants in the top layer, in eV", "methods_and_checks": ["Single points, in VASP unless another code is named, on r²SCAN+rVV10 structures that the learned potential PET-MAD searched, at 0 K with static nuclei. One-shot HSE06 is HSE06's energy and levels on r²SCAN+rVV10's orbitals, without self-consistency. Each member is in the lowest form that was found to keep its phase and its dopants' depth, and their sites in those needn't be alike. It hasn't been checked against measurements. A search with twice the effort, from another seed, found a lower form, by over 0.05 eV a cell, in 3 of 35 of the dopants' depths that keep their phase. The largest gain was 1.05 eV a cell, or 70% of their mean solution energy. A doped film often has several nearly tied forms, and which is lowest can change the vacuum's step by 1 eV, or as much as its whole size."], "members": [{"member": "HfO2", "note": "Its record lists doubts. With the dopants in the middle, the bonds of a face's layer change by 0.41 Å, though the film passes our mark, so the values that count from it include that rearrangement.", "r²SCAN+rVV10": 0.76, "r²SCAN": 0.77, "PBEsol": 0.7, "LDA": 0.69}, {"member": "ZrO2", "note": "Its record lists doubts.", "r²SCAN+rVV10": 0.78, "r²SCAN": 0.79, "PBEsol": 0.72, "LDA": 0.72}], "agreement": {"margin": 0.05, "all methods": {"on_each_member's_sign": {"agree": 2, "disagree": 0}, "on_each_pair's_order": {"agree": 0, "disagree": 0, "too_close_to_tell": 1}}, "r²SCAN against r²SCAN+rVV10": {"on_each_member's_sign": {"agree": 2, "disagree": 0}, "on_each_pair's_order": {"agree": 0, "disagree": 0, "too_close_to_tell": 1}, "mean_difference": 0.01, "mean_absolute_difference_as_percent_of_the_mean_size": 1.3, "mean_absolute_difference_in_changes_between_members_as_percent_of_their_mean_size": null}, "PBEsol against r²SCAN+rVV10": {"on_each_member's_sign": {"agree": 2, "disagree": 0}, "on_each_pair's_order": {"agree": 0, "disagree": 0, "too_close_to_tell": 1}, "mean_difference": -0.06, "mean_absolute_difference_as_percent_of_the_mean_size": 7.8, "mean_absolute_difference_in_changes_between_members_as_percent_of_their_mean_size": null}, "LDA against r²SCAN+rVV10": {"on_each_member's_sign": {"agree": 2, "disagree": 0}, "on_each_pair's_order": {"agree": 0, "disagree": 0, "too_close_to_tell": 1}, "mean_difference": -0.065, "mean_absolute_difference_as_percent_of_the_mean_size": 8.4, "mean_absolute_difference_in_changes_between_members_as_percent_of_their_mean_size": null}}}]}